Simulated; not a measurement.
{"formula": "Na3SbSe3", "space_group": "P2_13", "property": "Mössbauer parameters", "of": {"nucleus": "121Sb"}, "method": {"name": "r²SCAN+rVV10", "program": "dft", "known_error": "In our tests its isomer shifts missed 16 measured ones by 0.5 mm/s on average, and its quadrupole couplings missed 83 measured ones of various elements, three of them Sb's, by 10% in the median."}, "notes": ["The parameters are for atoms at rest. Velocities are for the γ ray of 37.13 keV. The coupling is eQVzz, for the ground level's tabulated quadrupole moment Q of −543 mb (Stone, IAEA, INDC(NDS)-0833, 2021).", "The isomer shift is against InSb, from the density at the nucleus by a straight line that is fitted to the measured shifts of 16 sites. In our tests that line put InSb itself at +0.47 mm/s, and not at zero. How well it ranks similar crystals hasn't been tested.", "Spin–orbit coupling is left out, which can move the gradients at and beside Sb. In our tests it moved some heavy elements' by next to nothing, and Bi's in Bi₂Se₃ by over half.", "The remaining notes are on the crystal's structure and ground state.", "The gap in r²SCAN+rVV10 is typically 20 to 30% too narrow, by our tests."], "values": {"sites": {"Sb": {"isomer_shift_mm_per_s": -3.81, "quadrupole_coupling_mm_per_s": 8.67, "Vzz_1e21_V_per_m2": -19.8, "asymmetry": 0, "Vzz_axis": "along ⟨111⟩"}}}, "structure": {"cell": {"a": 8.923}, "sites": [["Na", "4a", 0.0822, 0.0822, 0.0822], ["Na", "4a", 0.3137, 0.3137, 0.3137], ["Na", "4a", 0.8231, 0.8231, 0.8231], ["Sb", "4a", 0.5364, 0.5364, 0.5364], ["Se", "12b", 0.0015, 0.7396, 0.1138]], "relaxed_in": "r²SCAN+rVV10", "starting_structure": "a calculated one from the Materials Project"}, "ground_state": {"method": "r²SCAN+rVV10", "program": "dft", "energy_above_hull_meV_per_atom": 0, "magnetic_order": "none"}, "notes_on_the_results": {"notes": ["By Löwdin's projections, Sb's valence shell holds 1.78 s and 2.68 p electrons, of which the p orbital along the axis of Vzz holds 1.06 electrons, and the two across it 0.81 each on average. These counts move charge from anions to cations, so they compare only between sites with like neighbours, and to about 0.03 electron. In our tests such counts followed large changes of a gradient, but not always those of about 10%. In a few test crystals an s electron was worth about −19 mm/s of shift, and a p electron +1."]}, "run_times": {"this_property": ["r²SCAN+rVV10 single point with electric field gradients (28 atoms, 54 k-points): 20 s on 16 vCPUs (AMD EPYC).", "r²SCAN+rVV10 single point (28 atoms, 54 k-points): 23 s on 16 vCPUs (AMD EPYC).", "Together these used 11 vCPU-minutes."]}}